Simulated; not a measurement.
{"step": "RhCl(PF3)2* → Rh(PF3)2* + Cl*", "covered_by": "O*, 8 in the cell, or 5.1 a nm²", "face": "Rh(111)", "about": "Part of a network of reactions for the thermal atomic layer deposition of Rh on itself. The slab was cut from the crystal at rev-vdW-DF2's lattice (a = 3.811 Å), and is 6.6 Å thick, with its lowest 50% of atoms held. In rev-vdW-DF2's tests of this slab with Cl, CO and an adatom, a finer k-mesh than the energies' moved an energy of adsorption by up to 0.01 eV (0.6%), a wider cell (where the site was the same) by 0.04 eV (2.1%), and more held layers by 0.06 eV (3.0%), where the percentages are of those energies' mean size. The clean slab has no moment in rev-vdW-DF2, but r²SCAN+rVV10 has a magnetic state that is 3 meV an atom lower, which isn't used.", "method": "Plane-wave PAW DFT in our DFT code. rev-vdW-DF2 made the structures and vibrations, from starts that learned potentials proposed, and r²SCAN+rVV10, optB88-vdW and RPBE are single points on those structures. optB88-vdW is close kin to rev-vdW-DF2, so their agreement shows little. RPBE has no dispersion, so it binds large fragments too weakly, to the slab and to each other. A star marks what is adsorbed. Energies are electronic, with no zero-point energy unless they say so. PET-MAD ran with D3 dispersion. The slab is Rh100, with its lowest 50 atoms held, in a cell of 1.57 nm² by 25 Å, with a dipole correction. Its k-mesh is 2×2 shifted for structures and 3×3 for energies, which are extrapolated from a Gaussian smearing of 0.2 eV. Each energy had a search for lower electronic states. rev-vdW-DF2's also tested for a magnet, and the other methods have spin only where it found one. In a bond or a structure the slab's atoms are marked (s) and the layer's (l), and z is from the slab's highest atom under the layer alone. Atoms count as bonded within 1.22 times the sum of their covalent radii plus 0.1 Å, and hollows of different stacking aren't told apart. Wavenumbers are with the slab held still, so by the reduced mass the stretch of a bond to one of its atoms is too low, by up to about half where that atom is much the lighter. The layer is held still too, so the stretch of a heavy atom's bond to one of its light atoms can be several times too low. The layer's copies are spectators, and whatever the equation names is added to them. Every structure has that same count, which stay whole on the slab but are arranged anew, and its energy is taken against the layer alone, as its own search arranged it, which needn't be the lowest way. What is added can squeeze the spectators into the rest of a small cell, which can cost more than on a wide face at this coverage. Only a metal atom that is added, bare or in a complex, may bond to spectators, and not if one of its ligands is their like. Any other bond to one counts as another species, and so as another step. Whether such a layer would form, or last at a process's temperature, isn't tested here. Each reactant and product is at its lowest found, in a cell of its own with the whole layer. But RhCl(PF3)2* was sought by landing the free molecule, so a lower form may lie behind a barrier. A path may pass through such a form, and the values still count from the given one.", "the_layer_alone_in_rev-vdW-DF2": {"copies_by_their_bonds": {"O to 3 Rh": 8}}, "search": "The learned potential PET-MAD began 18 scans and 40 guesses with the bonds half made, tried tops in 64 further arrangements of the spectators, and refined the lowest. DFT tried 4 of its lowest paths, and a lower one may exist. Moves between sites, of the spectators too, are taken to be faster than the step.", "known_errors": ["Against 15 barriers of small molecules on Ru, Rh, Ir and NiAl, derived from measurements (three are those of functionals that match molecular beams, one of them RPBE), the mean absolute error was 0.41 eV (46% of the mean size) in rev-vdW-DF2, 0.50 (55%) in r²SCAN+rVV10, 0.35 (39%) in optB88-vdW and 0.16 (18%) in RPBE. On average rev-vdW-DF2 put the 7 from the gas 0.56 eV (77%) too low, the 5 splittings on the surface 0.29 eV (31%) too low and the 3 recombinations 0.28 eV (22%) too high. In rev-vdW-DF2, 29 differences between them of over 0.2 eV (0.87 on average) were 58% off, and 86% had the right sign. So rev-vdW-DF2 missed our pass mark (0.2 eV and 25%, with differences under 50% off and 85% right in sign). RPBE met it. Trends between faces are barely tested. No measured case had a halogen, a precursor or a large ligand, or was on Mo or a silicide.", "In all 26 whole reactions that were checked against tabulated enthalpies (of metal halides, carbonyls and RuO₄), all four methods put the way from the gaseous precursor to the film too far uphill, by a mean 1.6 to 1.9 eV a molecule (47% to 57% of the mean size). Their spread doesn't show this error, and how it's shared among the steps is unknown.", "That check is of clean faces. Among spectators only two values were checked, water's binding among O on Ru and CO's barrier to burning among O on Rh (with 0.44 of a layer, against the measured 0.5), and the mean absolute error was 0.18 eV (20% of the mean size) in rev-vdW-DF2, 0.33 (37%) in r²SCAN+rVV10, 0.18 (21%) in optB88-vdW and 0.27 (30%) in RPBE. These are too few for a pass.", "A lower arrangement may exist. A fragment that is no step's reactant has seldom had such a start.", "Of 161 random states and tops on covered faces, a search twice as long from another seed found one lower by over 0.1 eV for 29 (18%), by 1.12 eV at most, and only a higher one for 25. It found one for 1 of the 2 that had none.", "In 14 random cases with no spin in the narrower cells, VASP's r²SCAN+rVV10 gave the saddles' heights over their two ends within 0.008 eV of this program's on average (1.0% of their mean size), and 0.04 eV at worst."], "outcome": "The top is a saddle that was converged on DFT's forces, with a negative curvature along its mode. DFT relaxations from its two sides gave the structures before and after it. Those could stop at 0.05 eV/Å, so either may be a shelf and no true minimum.", "top_above_the_reactants_eV": {"covered": {"rev-vdW-DF2": 0.43, "r²SCAN+rVV10": 0.46, "optB88-vdW": 0.45, "RPBE": 0.35, "range": "0.11 eV, 26% of their mean size (0.03 eV without RPBE)"}, "clean": {"rev-vdW-DF2": 0.07, "r²SCAN+rVV10": 0.2, "optB88-vdW": 0.06, "RPBE": -0.13}}, "top_above_the_free_molecule_eV": {"covered": {"rev-vdW-DF2": -2.23, "r²SCAN+rVV10": -2.63, "optB88-vdW": -2.33, "RPBE": -0.45, "range": "2.18 eV, 114% of their mean size (0.40 eV without RPBE)", "signs": "agree"}, "clean": {"rev-vdW-DF2": -3.25, "r²SCAN+rVV10": -3.66, "optB88-vdW": -3.34, "RPBE": -1.61}}, "rise_of_the_top_from_the_clean_face_eV": {"rev-vdW-DF2": 1.02, "r²SCAN+rVV10": 1.03, "optB88-vdW": 1.01, "RPBE": 1.16, "range": "0.15 eV, 14% of their mean size (0.02 eV without RPBE)", "signs": "agree"}, "entrance": "PET-MAD pressed the molecule through the layer onto the slab and lifted it off in several ways, and DFT relaxed only the highest point of the lowest one or two, with the height of its centre held and springs that keep its bonds from stretching far, which can raise it. A point whose layer then moved by over 0.8 Å is passed over, so the easiest way in may be lower. It lay 3.6 Å from the slab, and at 0.18 eV against the free molecule in rev-vdW-DF2. It was still 2.3 Å above the layer there, so that energy probably comes from bending the molecule or rearranging the layer, which weren't told apart. It may be a real cost of getting ready to bind, or may be the search's.", "rates": {"about": "By transition-state theory, at kT/h over the highest in free energy of the top and the two sides, with no tunnelling, diffusion or count of equivalent paths. Where two fragments meet, a constant is per site, and is to be multiplied by both coverages. The adsorbate's atoms vibrate harmonically on a rigid slab, with imaginary modes and those under 50 cm⁻¹ raised to that, which understates the entropy of what is loosely bound. They leave out the layer's own vibrations and the entropy of its arrangements. The products apart have no energy here, so no rise to them is counted.", "°C": [200, 300, 400], "forward": {"rev-vdW-DF2_zero_point_change_to_the_top_eV": -0.02, "rev-vdW-DF2_prefactor_over_the_top_at_300_°C_per_s": "6.5e+12", "log10_rate_constant_per_s": {"rev-vdW-DF2": [8.4, 9.2, 9.8], "r²SCAN+rVV10": [8.0, 8.9, 9.5], "optB88-vdW": [8.2, 9.0, 9.6], "RPBE": [9.3, 9.9, 10.3], "range": [1.3, 1.0, 0.8], "range_without_RPBE": [0.4, 0.3, 0.3]}}, "from_the_gas": {"about": "Of an ideal gas that is trapped at every collision, and then either leaves or takes this step, on 15 sites a nm². It assumes a free way to where the path begins, which may be a ready hole in the layer, so the real chance may be orders of magnitude lower.", "collisions_per_site_and_s_at_10_Pa": [4600.0, 4100.0, 3800.0], "log10_chance_per_collision_if_the_way_in_is_free": {"rev-vdW-DF2": [0.0, 0.0, 0.0], "r²SCAN+rVV10": [0.0, 0.0, 0.0], "optB88-vdW": [0.0, 0.0, 0.0], "RPBE": [-1.3, -2.0, -2.4], "range": [1.3, 2.0, 2.4], "range_without_RPBE": [0.0, 0.0, 0.0]}}}, "in_rev-vdW-DF2": {"apart": {"RhCl(PF3)2*": "Rh to 3 Rh; Cl to 1 Rh"}, "along_the_path": {"before": {"eV_against_the_top_on_the_structures_mesh": -0.1, "parting_Rh1–Cl2_Å": 2.64, "bonded": "Rh to 3 Rh; Cl to 2 Rh"}, "top": {"eV_against_the_top_on_the_structures_mesh": 0.0, "parting_Rh1–Cl2_Å": 2.92, "bonded": "Rh to 3 Rh; Cl to 2 Rh"}, "after": {"eV_against_the_top_on_the_structures_mesh": -0.06, "parting_Rh1–Cl2_Å": 3.49, "bonded": "Rh to 4 Rh; Cl to 2 Rh"}}, "at_the_top": {"bonds_to_the_slab_Å": {"Rh1–Rh(s)": [2.56, 2.68, 2.84], "Cl2–Rh(s)": [2.39, 2.43]}, "own_bonds_Å": {"Rh1–P4": 2.19, "F3–P4": 1.57, "P4–F5": 1.57, "P4–F6": 1.57, "Rh1–P8": 2.17, "F7–P8": 1.57, "P8–F9": 1.57, "P8–F10": 1.57}, "bader_charge_e": -0.14, "bader_charges_e": {"Rh1": -0.03, "Cl2": -0.35, "F3": -0.79, "P4": 2.48, "F5": -0.78, "F6": -0.79, "F7": -0.79, "P8": 2.48, "F9": -0.79, "F10": -0.79}, "work_function_eV": {"the_layer_alone": 6.08, "with_it": 5.99}, "wavenumbers_cm-1": "48i 24 27 31 38 46 64 74 81 115 125 166 176 185 189 237 263 285 342 346 349 361 482 496 802 826 829 840 846 861", "to_the_nearest_spectators_Å": ["F10–O(l) 3.08", "P4–O(l) 3.11", "Cl2–O(l) 3.37"], "structure_Å": "Rh1 0.00 0.00 2.13; Cl2 2.22 1.90 1.96; F3 2.18 -2.08 3.37; P4 0.85 -1.30 3.67; F5 -0.02 -2.49 4.20; F6 1.27 -0.68 5.06; F7 -1.26 2.67 3.41; P8 -1.34 1.10 3.43; F9 -1.29 0.88 4.99; F10 -2.89 0.94 3.24; Rh(s) -1.02 0.74 -0.10; Rh(s) 0.41 -1.60 0.02; Rh(s) 1.68 0.72 -0.04; Rh(s) 3.06 2.99 -0.04; O(l) -5.02 -0.05 1.23; O(l) 0.49 -3.19 1.22; O(l) 0.37 4.62 1.23"}}, "notes": ["Where a top lies below the reactants or the products, the barrier is only the rise to the higher of those."], "doubts": ["Some of these results are doubtful; see the notes after them."], "notes_on_the_results": {"doubts": ["On PET-MAD 12 of 64 starts of RhCl(PF3)2* on the clean face broke up, so it may split as it lands. Its state is only the lowest that stayed whole."]}, "run_times": ["a search for a fragment's layers with the learned potential PET-MAD (133 atoms): 1,316 s on 16 vCPUs (AMD EPYC).", "anneals by molecular dynamics, and relaxations with a learned potential, and not DFT (108 atoms): 112 s on one shared H100.", "relaxations with a learned potential, and not DFT (108 atoms): 1 s on one shared H100.", "rev-vdW-DF2 relaxation of a slab in our DFT code, 4 runs (108 atoms): 73 to 109 s each on 16 vCPUs (AMD EPYC).", "rev-vdW-DF2 single point on a slab in our DFT code, with a search for lower electronic states, 4 runs (108 to 118 atoms): 47 to 1,840 s each on 16 vCPUs (AMD EPYC, Intel Xeon).", "a search for a fragment's poses with the learned potential PET-MAD (110 atoms): 782 s on 16 vCPUs (AMD EPYC).", "a search for a step's saddles with the learned potential PET-MAD, 2 runs (110 to 118 atoms): 1,114 to 3,535 s each on 16 vCPUs (AMD EPYC, Intel Xeon).", "a search for a fragment's poses among spectators with the learned potential PET-MAD (118 atoms): 1,311 s on 16 vCPUs (Intel Xeon).", "rev-vdW-DF2 search for a saddle and its ends in our DFT code, with the learned potential PET-MAD choosing the steps (118 atoms): 3,421 s on 16 vCPUs (Intel Xeon).", "r²SCAN+rVV10 single point on a slab in our DFT code, with a search for lower electronic states, 2 runs (108 to 118 atoms): 278 to 435 s each on 16 vCPUs (AMD EPYC).", "optB88-vdW single point on a slab in our DFT code, with a search for lower electronic states, 2 runs (108 to 118 atoms): 90 to 128 s each on 16 vCPUs (AMD EPYC).", "RPBE single point on a slab in our DFT code, with a search for lower electronic states, 2 runs (108 to 118 atoms): 76 to 398 s each on 16 vCPUs (AMD EPYC, Intel Xeon).", "rev-vdW-DF2 force constants of an adsorbate by finite differences in our DFT code, 2 runs (118 atoms): 1,018 to 1,166 s each on 16 vCPUs (AMD EPYC)."]}